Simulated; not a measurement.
{"conductor": "Al3Sc (L12)", "boundary": "Σ11 (113)[1-10] symmetric tilt boundary", "disorientation_deg": 50.5, "guest": "Sc in place of Al", "series": ["The resistance that guests add to the Σ11 (113)[1-10] symmetric tilt boundary of Al3Sc (L12)", "The resistance that Sc adds to conductors' grain boundaries"], "method": "Landauer transmission at zero bias between two semi-infinite perfect crystals, from plane-wave PAW DFT in our DFT code, in r²SCAN, PBEsol and LAK (the meta-GGA of Lebeda, Aschebrock and Kümmel), all on one structure. The junction's potential comes from a slab of 156 atoms, with about 15 Å or more of each crystal, k-points that span 38 Å or more, a Gaussian smearing of 0.1 eV and no search for lower electronic states. Each crystal's potential comes from a bulk run of its own. The plane waves fade out smoothly around 330 eV in r²SCAN, 300 eV in PBEsol and 570 eV in LAK. The conductance per area, G, is averaged over the electrons' energies at 300 K, with the atoms at rest, and is summed over 647 inequivalent k-points in r²SCAN, which the program refined. With G₁ and G₂ the perfect crystals' ballistic conductances, the specific resistance is 1/G − (1/G₁ + 1/G₂)/2, a formula that takes the arriving electrons' directions to be randomised. 1 fΩ m² is 10⁻¹⁵ Ω m². Those sizes and methods are of the cell with 1.81 guests per nm². The clean boundary has the same cutoffs, in its own repeat.", "structure_found_by": "The clean boundary is flat, ordered and at 0 K. 1,468 trials on interatomic potentials, ranked by the learned potential PET-MAD, proposed its forms, at the crystal's own composition. r²SCAN relaxed the best in a periodic bicrystal, whose boundaries are about 14 Å apart, and this is the lowest that ended soundly, or the simplest that ties with it. It was then set between two perfect crystals at r²SCAN's lattice, which were held at the offset of that bicrystal's grains, and r²SCAN relaxed the 19 Å between them again, in a slab with about 7 Å or more of each. At 0.9 guests per nm², a learned potential proposed the guest's sites, r²SCAN relaxed 7 of them, and the lowest sound one was taken. Each denser cell starts from that site in a smaller repeat, with no new search, so it needn't be the lowest form at its coverage, and whether it would form wasn't calculated. Every cell was relaxed as a bicrystal with guests at one of its two boundaries, whose grains could part and slide, and then between perfect crystals as the clean one was. The guests are an ordered array, and not a random one. The dilute guest had no moment over 0.1 μB, so no cell has spin.", "tests": "On 15 ordered grain boundaries in 11 conductors, 25 Å of each crystal in the slab changed the resistance by at most 0.5%. Relaxing a region about 10 Å thicker around each of those boundaries changed its resistance by at most 2%. As a second code, SIESTA with TBtrans repeated 200 of our smaller ordered boundaries in PBEsol, on the same structures and by the same formula. Of those, 95 had a guest, and 183 were drawn at random. It gave no result on 2 more. Our DFT code's whole resistance differed from SIESTA's by a median 1.3%, and by at most 20%. In seven null tests, in which the guest was the host's own atom in a shaken supercell, the resistance came within 1.5% of the clean boundary's, and our margin for a real change is twice that. Without the refined run, what the guests add in the main method moved by a median 0.2% of the clean boundary's resistance, and by at most 3%, in 51 cells of 19 cases. A null test at copper's coherent twin was then 3.6% off, so without that run the margin is 7% at a boundary that reflects under a tenth.", "lab_check": "We found no usable measurement of what a known amount of an impurity adds to a boundary's resistance. On elemental metals' clean boundaries this method missed its lab check, as in earlier studies, since real polycrystals resisted up to several times as much.", "the_dilute_site": {"about": "In r²SCAN, PBEsol and RPBE, on r²SCAN's structures, scaled to each method's lattice, at a fixed length and at 0 K. A negative energy favours the boundary over the guest's lowest such site in the bulk. In 20 tests, twice the area moved such an energy by about 0.04 eV on average (3 to 6% of the mean size), and by 0.2 eV at most. The lab check above isn't of these energies.", "sort": "in place of Al", "distance_from_the_boundary's_plane_A": 0.0, "segregation_energy_eV": {"r²SCAN": -0.6, "PBEsol": -0.52, "RPBE": -0.51}}, "by_coverage": [{"guests_per_nm2": 0.9, "guests'_spacing_along_their_rows_and_between_those_A": [10.0, 11.1], "doubts": ["Some of these results are doubtful; see the notes after them."], "results": {"r²SCAN": {"specific_resistance_fOhm_m2": 1.6, "conductance_per_fOhm_m2": 0.2986, "perfect_crystal's_ballistic_conductance_per_fOhm_m2": 0.572, "percent_of_channels_reflected": 47.8, "program's_estimate_of_the_k_sum's_error_in_the_conductance_percent": 0.7}, "PBEsol": {"specific_resistance_fOhm_m2": 1.58, "conductance_per_fOhm_m2": 0.3008, "perfect_crystal's_ballistic_conductance_per_fOhm_m2": 0.575, "percent_of_channels_reflected": 47.6, "program's_estimate_of_the_k_sum's_error_in_the_conductance_percent": 0.7}, "LAK": {"specific_resistance_fOhm_m2": 1.63, "conductance_per_fOhm_m2": 0.2958, "perfect_crystal's_ballistic_conductance_per_fOhm_m2": 0.571, "percent_of_channels_reflected": 48.2, "program's_estimate_of_the_k_sum's_error_in_the_conductance_percent": 0.6}}, "clean_boundary's_specific_resistance_fOhm_m2": {"r²SCAN": 1.74, "PBEsol": 1.71, "LAK": 1.78}, "added_resistance_fOhm_m2": {"r²SCAN": -0.14, "PBEsol": -0.13, "LAK": -0.15}, "added_as_percent_of_the_clean": {"r²SCAN": -8, "PBEsol": -8, "LAK": -8}, "agreement": "All 3 methods with a value have it lower the resistance, by 8%.", "in_r²SCAN": {"guest's_neighbours_within_1.25_times_its_shortest_bonds_A": {"Al": [2.9, 2.9, 2.9, 2.98, 2.99, 2.99, 3.03, 3.03], "Sc": [3.06, 3.06, 3.13, 3.13]}, "widening_over_the_clean_boundary_A": 0.05, "grains'_slide_from_the_start_A": 0.0, "largest_change_in_a_distance_under_3.5_A_from_the_start_A": 0.01, "guest's_Bader_charge_e": 1.29}, "notes_on_the_results": {"doubts": ["In r²SCAN and PBEsol and LAK this cell or the clean one lacks the second, refined self-consistent run, so their difference is less sure."]}}, {"guests_per_nm2": 1.81, "guests'_spacing_along_their_rows_and_between_those_A": [5.8, 9.6], "doubts": ["Some of these results are doubtful; see the notes after them."], "results": {"r²SCAN": {"specific_resistance_fOhm_m2": 1.64, "conductance_per_fOhm_m2": 0.2954, "perfect_crystal's_ballistic_conductance_per_fOhm_m2": 0.572, "percent_of_channels_reflected": 48.4, "program's_estimate_of_the_k_sum's_error_in_the_conductance_percent": 0.6}, "PBEsol": {"specific_resistance_fOhm_m2": 1.63, "conductance_per_fOhm_m2": 0.2968, "perfect_crystal's_ballistic_conductance_per_fOhm_m2": 0.575, "percent_of_channels_reflected": 48.4, "program's_estimate_of_the_k_sum's_error_in_the_conductance_percent": 0.7}, "LAK": {"specific_resistance_fOhm_m2": 1.66, "conductance_per_fOhm_m2": 0.2928, "perfect_crystal's_ballistic_conductance_per_fOhm_m2": 0.57, "percent_of_channels_reflected": 48.7, "program's_estimate_of_the_k_sum's_error_in_the_conductance_percent": 0.6}}, "clean_boundary's_specific_resistance_fOhm_m2": {"r²SCAN": 1.74, "PBEsol": 1.71, "LAK": 1.78}, "added_resistance_fOhm_m2": {"r²SCAN": -0.1, "PBEsol": -0.09, "LAK": -0.11}, "added_as_percent_of_the_clean": {"r²SCAN": -6, "PBEsol": -5, "LAK": -6}, "agreement": "All 3 methods with a value have it lower the resistance, by 5% to 6%.", "in_r²SCAN": {"guest's_neighbours_within_1.25_times_its_shortest_bonds_A": {"Al": [2.86, 2.9, 2.9, 2.94, 3.0, 3.0, 3.03, 3.03], "Sc": [3.08, 3.08, 3.14, 3.14]}, "widening_over_the_clean_boundary_A": 0.11, "grains'_slide_from_the_start_A": 0.0, "largest_change_in_a_distance_under_3.5_A_from_the_start_A": 0.07, "guest's_Bader_charge_e": 1.29}, "notes_on_the_results": {"doubts": ["In r²SCAN and PBEsol and LAK this cell or the clean one lacks the second, refined self-consistent run, so their difference is less sure."]}}], "the_boundary": {"about": "In r²SCAN, for the clean boundary in the periodic bicrystal. A bond joins unlike atoms within 3.61 Å. An atom is disturbed if its neighbours lie, as a root mean square, over a tenth of the shortest bond from their places in either grain.", "lattice_constants_A": [4.087, 4.087, 4.087], "energy_J_m2": 0.538, "excess_volume_A3_per_A2": 0.29, "repeat's_area_A2": 55.4, "the_boundary's_plane_is": "a mirror", "disturbed_atoms_per_nm2": 21.7, "net_bonds_missing_per_nm2": 7.2, "shortest_distances_A": {"bicrystal": {"Al–Al": 2.71, "Al–Sc": 2.82, "Sc–Sc": 2.94}, "bulk": {"Al–Al": 2.89, "Al–Sc": 2.89, "Sc–Sc": 4.09}}}, "structure_at_1.81_guests_per_nm2": {"guest's_place_among_the_atoms_between_counted_from_0": 31, "repeat_in_the_plane_A": [[5.7793, 0.0, 0.0], [2.8897, 9.584, 0.0]], "lower_crystal": {"fills_the_heights_below_A": 4.457, "vectors_A": [[5.7793, 0.0, 0.0], [2.8897, 9.584, 0.0], [2.8897, 2.6138, 1.2322]], "atoms_A": [["Sc", 4.334, -1.308, 6.305], ["Al", 2.889, -0.872, 8.769], ["Al", 5.779, -0.872, 8.769], ["Al", 4.334, 1.306, 7.537]]}, "atoms_between_A": [["Al", 2.889, 0.867, 5.075], ["Al", 5.78, 0.865, 5.076], ["Al", 7.222, 5.656, 5.083], ["Sc", 4.333, 5.656, 5.08], ["Al", 5.78, 3.479, 6.311], ["Al", 2.884, 3.482, 6.317], ["Al", 4.334, 8.267, 6.308], ["Sc", 7.221, 8.269, 6.308], ["Al", 4.333, 1.303, 7.532], ["Al", 5.779, 6.083, 7.547], ["Sc", 1.443, 1.295, 7.541], ["Al", 2.886, 6.085, 7.552], ["Al", 5.78, 8.698, 8.765], ["Al", 2.873, 8.698, 8.776], ["Al", 1.441, 3.912, 8.804], ["Sc", 4.333, 3.91, 8.809], ["Al", 5.784, 1.74, 10.0], ["Al", 2.89, 1.73, 10.001], ["Sc", 7.207, 6.523, 10.011], ["Al", 4.322, 6.512, 10.025], ["Sc", 4.349, 9.149, 11.194], ["Al", 7.244, 9.127, 11.287], ["Al", 2.861, 4.383, 11.303], ["Al", 5.781, 4.391, 11.306], ["Sc", 4.326, 2.211, 12.389], ["Al", 2.934, 6.929, 12.476], ["Al", 1.424, 2.16, 12.478], ["Al", 5.761, 7.033, 12.529], ["Al", 4.33, 4.862, 13.894], ["Sc", 7.203, 4.758, 13.894], ["Al", 2.868, 0.112, 13.894], ["Sc", 2.905, 9.462, 13.894], ["Al", 5.762, 7.033, 15.259], ["Al", 1.424, 2.16, 15.311], ["Al", 2.934, 6.929, 15.312], ["Sc", 4.326, 2.211, 15.399], ["Al", 5.781, 4.391, 16.482], ["Al", 2.861, 4.383, 16.485], ["Al", 7.244, 9.127, 16.501], ["Sc", 4.349, 9.148, 16.595], ["Al", 4.323, 6.512, 17.763], ["Sc", 7.208, 6.523, 17.778], ["Al", 2.89, 1.73, 17.787], ["Al", 5.784, 1.74, 17.788], ["Sc", 4.333, 3.91, 18.98], ["Al", 1.442, 3.912, 18.984], ["Al", 2.873, 8.698, 19.012], ["Al", 5.78, 8.698, 19.024], ["Al", 2.886, 6.085, 20.236], ["Sc", 1.443, 1.294, 20.247], ["Al", 5.779, 6.082, 20.241], ["Al", 4.333, 1.303, 20.257], ["Al", 5.78, 3.479, 21.477], ["Al", 2.884, 3.481, 21.471], ["Al", 4.334, 8.266, 21.48], ["Sc", 7.222, 8.269, 21.48], ["Al", 2.889, 0.866, 22.714], ["Al", 5.781, 0.865, 22.713], ["Al", 7.223, 5.656, 22.705], ["Sc", 4.333, 5.656, 22.708]], "upper_crystal": {"fills_the_heights_above_A": 23.331, "vectors_A": [[-5.7793, 0.0, 0.0], [-2.8897, -9.584, 0.0], [-2.8897, -2.6138, 1.2322]], "atoms_A": [["Sc", 4.335, 3.92, 19.019], ["Al", 5.779, 3.484, 21.483], ["Al", 2.89, 3.484, 21.483], ["Al", 4.335, 1.306, 20.251]]}}, "run_times": ["r²SCAN relaxation between two leads, in our DFT code (108 atoms): 16 s on one H200.", "r²SCAN relaxation of a bicrystal and its third vector, in our DFT code, 4 runs (88 to 176 atoms): 26 to 171 s each on 32 vCPUs (AMD EPYC, AMD EPYC 9755, Intel Xeon).", "r²SCAN relaxation between two leads, in our DFT code, 2 runs (108 to 216 atoms): 131 to 299 s each on 32 vCPUs (AMD EPYC 9755, Intel Xeon).", "r²SCAN transmission in our DFT code (312 atoms): 281 s on one H100.", "PBEsol transmission in our DFT code (312 atoms): 251 s on one H100.", "LAK transmission in our DFT code (312 atoms): 569 s on one H100.", "r²SCAN transmission in our DFT code, 2 runs (156 atoms): 894 to 1,967 s each on 32 vCPUs (AMD EPYC 9755, Intel Xeon).", "PBEsol transmission in our DFT code, 2 runs (156 atoms): 1,244 to 1,840 s each on 32 vCPUs (Intel Xeon).", "LAK transmission in our DFT code, 2 runs (156 atoms): 2,196 to 4,480 s each on 32 vCPUs (AMD EPYC 9755)."]}